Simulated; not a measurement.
{"formula": "AgSnF5", "space_group": "C2/c", "property": "Seebeck coefficient against doping and temperature", "of": {"carriers": "holes"}, "method": {"name": "Boltzmann equation at a constant relaxation time, on HSE06's bands with spin–orbit coupling, as our own script fitted them to its levels and r²SCAN's", "program": "The DFT code and BoltzTraP2 26.3.1", "known_error": "In our only tests with gaps over 1 eV in r²SCAN, on three oxides and TiCoSb, whose gaps reach 2.2 eV, it fell short of all 14 measured coefficients, typically by a third."}, "notes": ["BoltzTraP2 interpolated the bands from 127 k-points that symmetry leaves distinct, and misses further points near the edges by about 1 meV.", "Each mass is that of one parabolic band with as many holes and the same conductivity or Seebeck coefficient.", "The values without an axis are for grains of all orientations side by side. In so low a symmetry the axes are the conductivity's principal ones, which are found anew at each doping and temperature.", "While one sign of carrier conducts, the coefficient depends on how the relaxation time changes with energy, and not on its length. The second set of values has scattering in proportion to the density of states, which in doped crystals missed measurements by more, nearly always falling short, and sometimes had the wrong sign.", "Doping only moves the Fermi level in the static crystal's bands, which is crude at 10²¹ per cm³. Phonon drag and polarons are left out, and whether the crystal can be so doped or so heated isn't calculated.", "The remaining notes are on the crystal's structure and ground state.", "r²SCAN puts Cu's and Ag's filled d levels too high, so such a compound's gap is typically 1 to 2 eV too narrow, and can close."], "caution": "Some of these results are doubtful; see the notes after them.", "structure": {"cell": {"a": 9.198, "b": 6.723, "c": 8.168, "beta": 113.83}, "sites": [["Ag", "4e", 0, 0.4852, 0.25], ["Sn", "4a", 0, 0, 0], ["F", "4e", 0, 0.0305, 0.25], ["F", "8f", 0.0453, 0.2842, 1.003], ["F", "8f", 0.2248, 0.0605, 0.6089]], "relaxed_in": "r²SCAN", "starting_structure": "a calculated one from the Alexandria database"}, "values": {"net_doping_per_cm3": [1e+18, 1e+19, 1e+20, 1e+21], "seebeck_coefficient_microvolt_per_K": {"300 K": [784, 586, 388, 196], "600 K": [841, 643, 445, 246], "900 K": [866, 668, 469, 270]}, "seebeck_coefficient_with_scattering_by_density_of_states_microvolt_per_K": {"300 K": [718, 520, 324, 146], "600 K": [830, 632, 434, 243], "900 K": [874, 676, 478, 281]}, "seebeck_coefficient_by_axis_microvolt_per_K": {"best conducting": {"300 K": [777, 579, 381, 188], "600 K": [827, 629, 430, 231], "900 K": [843, 645, 446, 245]}, "second": {"300 K": [770, 572, 374, 183], "600 K": [834, 635, 437, 239], "900 K": [922, 724, 525, 327]}, "third": {"300 K": [840, 642, 444, 246], "600 K": [889, 690, 492, 293], "900 K": [853, 655, 456, 256]}}, "conductivity_over_relaxation_time_1e18_per_ohm_m_s": {"300 K": [0.0024, 0.024, 0.24, 2.1], "600 K": [0.0015, 0.015, 0.15, 1.4], "900 K": [0.0012, 0.012, 0.11, 1.1]}, "conductivity_over_relaxation_time_by_axis_1e18_per_ohm_m_s": {"best conducting": {"300 K": [0.0043, 0.043, 0.42, 3.7], "600 K": [0.0025, 0.025, 0.24, 2.3], "900 K": [0.0017, 0.017, 0.17, 1.6]}, "second": {"300 K": [0.0019, 0.019, 0.19, 1.6], "600 K": [0.0011, 0.011, 0.11, 1.0], "900 K": [0.0009, 0.009, 0.09, 0.9]}, "third": {"300 K": [0.00099, 0.0099, 0.1, 1.0], "600 K": [0.00092, 0.0092, 0.092, 0.91], "900 K": [0.00082, 0.0082, 0.081, 0.78]}}, "fermi_level_below_the_valence_band_top_eV": {"300 K": [-0.18, -0.12, -0.06, 0.01], "600 K": [-0.42, -0.3, -0.18, -0.05], "900 K": [-0.66, -0.48, -0.31, -0.12]}, "conductivity_mass_in_electron_masses": {"300 K": [12, 12, 12, 13], "600 K": [19, 19, 19, 20], "900 K": [24, 24, 25, 26]}, "seebeck_mass_in_electron_masses": {"300 K": [9.5, 9.5, 9.5, 9.3], "600 K": [7.4, 7.4, 7.4, 7.1], "900 K": [6.0, 6.0, 5.9, 5.7]}, "highest_power_factor_over_relaxation_time_1e10_W_per_m_K2_s": {"300 K": 8.1, "600 K": 8.5, "900 K": 8.0}, "doping_at_that_power_factor_per_cm3": {"300 K": 1e+21, "600 K": 1e+21, "900 K": 1e+21}, "seebeck_coefficient_at_that_power_factor_microvolt_per_K": {"300 K": 196, "600 K": 246, "900 K": 270}, "gap_of_these_bands_eV": 3.19}, "ground_state": {"method": "r²SCAN", "program": "dft", "energy_above_hull_meV_per_atom": 2, "magnetic_order": "none"}, "notes_on_the_results": {"notes": ["The holes are so heavy that they may hop rather than move in bands, which the calculation assumes.", "The bands are r²SCAN's, corrected by a fit to HSE06's own levels at 38 k-points. Near the edges the fit misses a point that is left out of it by about 1 meV, on average.", "The bands have a gap of 3.19 eV, against a gap of 1.76 eV in r²SCAN with spin–orbit coupling.", "Within 0.3 eV of their top, the valence bands have maxima at Γ (one valley) and at Γ (one valley, 0.23 eV lower).", "The highest power factor is sought among the dopings of 10¹⁷ to 10²¹ per cm³ that give the coefficient the carriers' own sign, and leave the Fermi level within 0.5 eV of the gap. At 300, 600 and 900 K it is still rising at one of those limits."]}, "run_times": {"this_property": ["r²SCAN+SOC single point with band energies, 5 runs (14 atoms, 48 k-points): from 6 s (bands at 14 k-points) to 27 s (bands at 76 k-points) on 16 vCPUs, summing to 71 s.", "Gaussian-process model of a hybrid's correction to the bands, 3 runs: 1 s each on 4 vCPUs (AMD EPYC), summing to 3 s.", "HSE06+SOC single point with band energies, 2 runs (14 atoms, 18 k-points, light settings): 1.8 min (bands at 12 k-points) and 2.3 min (bands at 18 k-points) on 16 vCPUs (Intel Xeon).", "BoltzTraP2, band interpolation and Boltzmann transport (14 atoms, 11 bands, 127 irreducible k-points): 5 s on 4 vCPUs (AMD EPYC).", "BoltzTraP2, band interpolation and search for valleys (14 atoms, 11 bands, 127 irreducible k-points): 2 s on 4 vCPUs (AMD EPYC).", "Together these used 85 vCPU-minutes."]}}